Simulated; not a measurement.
{"formula": "HfNbZn", "space_group": "Amm2", "property": "electric field gradients and quadrupole couplings", "method": {"name": "r²SCAN", "program": "dft", "known_error": "In our tests on 74 crystals, 83 quadrupole couplings of various elements lay typically 10% from the measured ones, and within 25% four times in five, though small ones can be far off."}, "notes": ["The gradients are for atoms at rest. Vzz is the tensor's principal value of largest size. A coupling is the size of eQVzz/h, for the isotope's tabulated quadrupole moment Q (Stone, IAEA, INDC(NDS)-0833, 2021). A site's number counts its element's sites in the structure's order.", "Spin–orbit coupling is left out, which can move the gradients at and beside Hf. In our tests it moved some heavy elements' by next to nothing, and Bi's in Bi₂Se₃ by over half."], "caution": "Some of these results are doubtful; see the notes after them.", "values": {"sites": {"Hf1": {"Vzz_1e21_V_per_m2": -4.82, "asymmetry": 0.91, "isotope": "177Hf", "quadrupole_coupling_size_MHz": 393, "highest_NQR_line_MHz": 76.7}, "Hf2": {"Vzz_1e21_V_per_m2": 10.2, "asymmetry": 0.11, "isotope": "177Hf", "quadrupole_coupling_size_MHz": 829, "highest_NQR_line_MHz": 177}, "Nb1": {"Vzz_1e21_V_per_m2": 3.13, "asymmetry": 0.37, "Vzz_axis": "along b", "isotope": "93Nb", "quadrupole_coupling_size_MHz": 24.2, "highest_NQR_line_MHz": 3.99}, "Nb2": {"Vzz_1e21_V_per_m2": 2.39, "asymmetry": 0.74, "Vzz_axis": "along b", "isotope": "93Nb", "quadrupole_coupling_size_MHz": 18.5, "highest_NQR_line_MHz": 2.94}, "Zn1": {"Vzz_1e21_V_per_m2": 1.68, "asymmetry": 0.32, "isotope": "67Zn", "quadrupole_coupling_size_MHz": 4.96, "highest_NQR_line_MHz": 1.46}, "Zn2": {"Vzz_1e21_V_per_m2": 1.31, "asymmetry": 0.19, "isotope": "67Zn", "quadrupole_coupling_size_MHz": 3.85, "highest_NQR_line_MHz": 1.15}}}, "structure": {"cell": {"a": 3.572, "b": 4.504, "c": 13.341}, "sites": [["Hf", "2a", 0, 0, 0], ["Hf", "2a", 0, 0, 0.3303], ["Nb", "2a", 0, 0, 0.6619], ["Nb", "2b", 0.5, 0, 0.8211], ["Zn", "2b", 0.5, 0, 0.1681], ["Zn", "2b", 0.5, 0, 0.4953]], "relaxed_in": "r²SCAN", "starting_structure": "a calculated one from the Alexandria database"}, "ground_state": {"method": "r²SCAN", "program": "dft", "energy_above_hull_meV_per_atom": 82, "magnetic_order": "none"}, "notes_on_the_results": {"notes": ["By Löwdin's projections, Nb1's d orbitals hold 4.62 electrons, and dxy + dx²−y² − (dxz + dyz)/2 − dz² is +0.08, with z along the axis of Vzz; Nb2's d orbitals hold 4.64 electrons, and dxy + dx²−y² − (dxz + dyz)/2 − dz² is −0.01, with z along the axis of Vzz. These counts move charge from anions to cations, so they compare only between sites with like neighbours, and to about 0.03 electron. A positive imbalance makes Vzz more positive, but uneven p orbitals, which aren't counted, often outweigh it.", "At Hf1, Hf2, Zn1 and Zn2, a coarser mesh of k-points may change the gradient by up to a quarter, or by 0.04 × 10²¹ V/m² where it is small.", "Where the asymmetry is near 1, Vzz's sign and axis say little."]}, "run_times": {"this_property": ["r²SCAN single point with electric field gradients (6 atoms, 3,456 k-points): 51 s on 16 vCPUs (Intel Xeon).", "r²SCAN single point with electric field gradients (6 atoms, 1,728 k-points): 98 s on 4 vCPUs (Intel Xeon).", "r²SCAN single point (6 atoms, 864 k-points): 64 s on 4 vCPUs (Intel Xeon).", "Together these used 24 vCPU-minutes."]}}